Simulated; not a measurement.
{"formula": "Mg3RuIr2Sn3", "space_group": "P-62m", "property": "electric field gradients and quadrupole couplings", "method": {"name": "r²SCAN", "program": "dft", "known_error": "These runs use's own PAW data, which differ from the ground state's."}, "notes": ["The gradients are for atoms at rest. Vzz is the tensor's principal value of largest size. A coupling is the size of eQVzz/h, for the isotope's tabulated quadrupole moment Q (Stone, IAEA, INDC(NDS)-0833, 2021).", "Spin–orbit coupling is left out, which can move the gradients at and beside Ir and Sn. In our tests it moved some heavy elements' by next to nothing, and Bi's in Bi₂Se₃ by over half."], "caution": "Some of these results are doubtful; see the notes after them.", "structure": {"cell": {"a": 7.547, "c": 3.252}, "sites": [["Mg", "3f", 0.3853, 0, 0], ["Ru", "1a", 0, 0, 0], ["Ir", "2d", "1/3", "2/3", 0.5], ["Sn", "3g", 0.7158, 0, 0.5]], "relaxed_in": "r²SCAN", "starting_structure": "a calculated one from the Alexandria database"}, "values": {"sites": {"Mg": {"Vzz_1e21_V_per_m2": -0.99, "asymmetry": 0.04, "isotope": "25Mg", "quadrupole_coupling_size_MHz": 4.74, "highest_NQR_line_MHz": 1.42}, "Ru": {"Vzz_1e21_V_per_m2": 9.61, "asymmetry": 0.0, "isotope": "101Ru", "quadrupole_coupling_size_MHz": 107, "highest_NQR_line_MHz": 32.1}, "Ir": {"Vzz_1e21_V_per_m2": 7.33, "asymmetry": 0.0, "Vzz_axis": "along c", "isotope": "191Ir", "quadrupole_coupling_size_MHz": 145, "highest_NQR_line_MHz": 72.3}, "Sn": {"Vzz_1e21_V_per_m2": 13.5, "asymmetry": 0.9}}}, "ground_state": {"method": "r²SCAN", "program": "dft", "energy_above_hull_meV_per_atom": 49, "magnetic_order": "none"}, "notes_on_the_results": {"notes": ["By Löwdin's projections in the DFT code, Ir's d orbitals hold 8.47 electrons, and dxy + dx²−y² − (dxz + dyz)/2 − dz² is +0.01, with z along the axis of Vzz. These counts move charge from anions to cations, so they compare only between sites with like neighbours, and to about 0.03 electron. A positive imbalance makes Vzz more positive, but uneven p orbitals, which aren't counted, often outweigh it.", "The gradient at Ir is less sure than the known error says.", "At Mg, Ru and Sn, a coarser mesh of k-points may change the gradient by up to a quarter, or by 0.04 × 10²¹ V/m² where it is small.", "Where the asymmetry is near 1, Vzz's sign and axis say little."]}, "run_times": {"this_property": ["r²SCAN single point with electric field gradients (9 atoms, 3,025 k-points): 2.0 min on 4 vCPUs (Intel Xeon).", "r²SCAN single point with electric field gradients on a coarser k-mesh as a check (9 atoms, 1,620 k-points): 40 s on 4 vCPUs (AMD EPYC).", "r²SCAN single point (9 atoms, 735 k-points): 32 s on 4 vCPUs (AMD EPYC).", "Together these used 13 vCPU-minutes."]}}